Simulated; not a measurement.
{"step": "IrF6* + AlH2* → IrF5* + AlH2F*", "face": "IrAl(110)", "about": "Part of a network of reactions for the thermal atomic layer deposition of IrAl on itself. The slab was cut from the crystal at rev-vdW-DF2's lattice (a = 3.006 Å), and is 6.5 Å thick, with its lowest 50% of atoms held and Al and Ir outermost. In rev-vdW-DF2 it had the lowest surface energy, by only 1 to 3%, of 8 endings of 5 low-index faces that aren't polar, each in its smallest cell, at chemical potentials midway between those of the film's equilibria with its two neighbouring solids. In rev-vdW-DF2's tests of this slab with Cl, CO and an adatom, a finer k-mesh than the energies' moved an energy of adsorption by up to 0.04 eV (2.2%), a wider cell (where the site was the same) by 0.02 eV (1.0%), and more held layers by 0.08 eV (4.1%), where the percentages are of those energies' mean size.", "method": "Plane-wave PAW DFT in our DFT code. rev-vdW-DF2 made the structures and vibrations, from starts that learned potentials proposed, and r²SCAN+rVV10, optB88-vdW and RPBE are single points on those structures. optB88-vdW is close kin to rev-vdW-DF2, so their agreement shows little, and RPBE has no dispersion, so it binds large fragments too weakly. A star marks what is adsorbed. Each fragment is alone in its cell on a clean face, where a film that grows is crowded and rough. Energies are electronic, with no zero-point energy unless they say so. The slab is Al32Ir32, with its lowest 32 atoms held, in a cell of 1.02 nm² by 25 Å, with a dipole correction. Its k-mesh is 2×2 shifted for structures and 3×3 for energies, which are extrapolated from a Gaussian smearing of 0.2 eV. Each energy had a search for lower electronic states. rev-vdW-DF2's also tested for a magnet, and the other methods have spin only where it found one. Reactants and products are each at their lowest found, and apart, from runs that aren't among those timed here. For a metal complex that any cycle doses, a whole silane, H2, O2, O3 and N2O, that is only among the forms in which it lands from the gas.", "search": "The learned potential PET-MAD began 36 scans and 80 guesses with the bonds half made, and refined the lowest.", "known_errors": ["Against 9 binding energies of H, O and small molecules on Ru, Rh and Ir, derived from measurements, the mean absolute error was 0.33 eV (29% of the mean size) in rev-vdW-DF2, 0.49 (43%) in r²SCAN+rVV10, 0.33 (29%) in optB88-vdW and 0.29 (25%) in RPBE. In rev-vdW-DF2, all of them were too strong. RPBE's error is mostly that of NH₃ and two alkanes, which it binds too weakly or not at all. In rev-vdW-DF2, 7 differences between them of over 0.2 eV (0.61 on average) were 25% off, and 100% had the right sign. So rev-vdW-DF2 missed our pass mark (0.2 eV and 25%, with differences under 50% off and 85% right in sign). Trends between faces are barely tested. No measured case had a halogen, a precursor or a large ligand, or was on Mo or a compound.", "In all 26 whole reactions that were checked against tabulated enthalpies (of metal halides, carbonyls and RuO₄), all four methods put the way from the gaseous precursor to the film too far uphill, by a mean 1.6 to 1.9 eV a molecule (47% to 57% of the mean size). Their spread doesn't show this error, and how it's shared among the steps is unknown.", "A random 162 steps were searched again on PET-MAD alone, about three times as hard and from another seed. In rev-vdW-DF2 its top was over 0.1 eV lower (about 14% of a typical barrier) in 24, and that much higher in 11. Only 10 of the lower ones were converged saddles that lead to the products, and those were at most 0.5 eV lower.", "As a test of the program alone, VASP made r²SCAN+rVV10 single points on the same structures for 1099 steps of smaller fragments without spin. Its barriers differed from our DFT code's by a mean 0.004 eV (0.6% of their mean size), and by at most 0.03."], "outcome": "Its barrier is unknown, which doesn't show that the step is slow. The search with the potential found no path from these reactants to these products.", "reaction_energy_eV": {"rev-vdW-DF2": -3.48, "r²SCAN+rVV10": -3.53, "optB88-vdW": -3.3, "RPBE": -3.73, "range": "0.43 eV, 12% of their mean size (0.23 eV without RPBE)", "signs": "agree"}, "notes": ["IrF6* is taken as it lands from the gas, with no full bond from its Ir to the slab. A form with one may be much lower, and may be the one in which it lands on another face."], "doubts": ["Some of these results are doubtful; see the notes after them."], "notes_on_the_results": {"doubts": ["IrF6* moves an atom of the slab by 1.48 Å, so it doesn't simply lie on the face as that was cut.", "AlH2* is 0.77 eV higher in rev-vdW-DF2 in the lowest pose found with no bond past the usual limit.", "AlH2F* is 1.47 eV higher in rev-vdW-DF2 in the lowest pose found with no bond past the usual limit."]}, "run_times": ["a search for a fragment's poses with the learned potential PET-MAD (71 atoms): 830 s on 16 vCPUs (AMD EPYC).", "a search for a step's saddles with the learned potential PET-MAD (74 atoms): 1,086 s on 16 vCPUs (AMD EPYC)."]}